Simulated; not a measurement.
{"formula": "La2B8O15", "space_group": "P2/c", "property": "large polarons", "method": {"name": "r²SCAN, by Fröhlich's model and Feynman's solution of it, from the band masses, the Born charges and the vibrations at Γ", "program": "dft", "known_error": "In our tests on six simple semiconductors and halides, the electrons' coupling lay within 20% of the value that follows from measurements in five (listed by Devreese, arXiv:cond-mat/0004497) and was half of it in CuCl (whose measured phonon we took from memory), and holes, edges of d or f bands and compounds of Pb, Bi or Po weren't tested."}, "notes": ["Masses are in electron masses, at the polar phonons' energy from each band edge, and α is the Fröhlich coupling. The model leaves out short-range forces, which can trap a carrier whatever its α.", "The remaining notes are on the crystal's structure and ground state.", "The gap in r²SCAN is typically 20 to 30% too narrow, by our tests."], "caution": "Some of these results are doubtful; see the notes after them.", "structure": {"cell": {"a": 9.203, "b": 4.221, "c": 12.517, "beta": 116.62}, "sites": [["La", "4g", 0.1444, 0.2339, 0.4475], ["B", "4g", 0.1072, 0.2862, 0.7043], ["B", "4g", 0.2838, 0.2305, 0.2345], ["B", "4g", 0.4048, 0.2823, 0.8733], ["B", "4g", 0.4157, 0.2081, 0.087], ["O", "2e", 0, 0.8467, 0.25], ["O", "4g", 0.0295, 0.2412, 0.5792], ["O", "4g", 0.1418, 0.3788, 0.2355], ["O", "4g", 0.2755, 0.1185, 0.7644], ["O", "4g", 0.2889, 0.2734, 0.123], ["O", "4g", 0.3407, 0.3085, 0.9607], ["O", "4g", 0.4266, 0.3777, 0.3388], ["O", "4g", 0.4454, 0.1277, 0.5916]], "relaxed_in": "r²SCAN", "starting_structure": "a calculated one from the Materials Project"}, "values": {"electron_frohlich_coupling": null, "electron_polaron_binding_meV": null, "electron_polaron_mass_m_e": null, "hole_frohlich_coupling": 7.39, "hole_polaron_binding_meV": null, "hole_polaron_mass_m_e": null, "mean_longitudinal_polar_phonon_meV": 73}, "ground_state": {"method": "r²SCAN", "program": "dft", "energy_above_hull_meV_per_atom": 10, "magnetic_order": "none"}, "notes_on_the_results": {"notes": ["ε∞ is 3.41 and ε₀ is 11.9, and 1/ε∞ − 1/ε₀, as a mean over directions, is 0.209. The longitudinal polar modes that screen most lie between 23 and 163 meV. One mean stands for them only roughly.", "Electrons, at Γ: their bands are flat in some direction, so they have no mass, and the model doesn't apply.", "Holes, at Γ: the conductivity mass is 3.2, and α uses ⟨√m⟩² = 5.6. Summed over the polar modes, α is 7.39, and with a mean phonon of 73 meV the length √(ħ/2mω) is 3.1 Å. The polaron is bound by 631 meV, and its mass is 300. With the band's anisotropy, the coupling is taken to add to the polaron's mass as α = 9.67 would in a round band. By direction and band, the masses run from about 1.5 to 55 or more, so one mass stands for them only roughly. The polaron's binding and mass count as no value, since so strongly coupled a carrier may well trap itself and hop, which a large polaron's model doesn't describe."]}, "run_times": {"this_property": ["r²SCAN DFPT Γ-point phonons, permittivity and Born charges with their ground state (50 atoms, 24 k-points, further k-points of its own for the field's response): 2.5 min on 16 vCPUs (AMD EPYC).", "r²SCAN single point with band energies, 4 runs (50 atoms, 24 k-points): from 10 s (bands at 16 k-points) to 33 s (bands at 105 k-points) on 16 vCPUs (AMD EPYC), summing to 79 s.", "Together these used 61 vCPU-minutes."]}}